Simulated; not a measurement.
{"formula": "AgCu2F8", "space_group": "I222", "property": "lattice thermal conductivity", "of": {"temperature_K": 300}, "method": {"name": "harmonic phonons by finite displacements in r²SCAN", "program": "Our DFT code for the forces and phonopy 4.13 for the interpolation, with our own scripts for the force constants and sums", "known_error": "In our tests of r²SCAN, 11 of 136 crystals with a measured structure had an imaginary mode, and in 7 crystals whose lowest mode was at 20i to 73i cm⁻¹, VASP's lay within 9 cm⁻¹ of it."}, "notes": ["The remaining notes are on the crystal's structure and ground state.", "r²SCAN can choose the wrong magnetic order, or give one to a crystal that really has none."], "caution": "The crystal's structure or ground state is in some doubt; see the notes after the results.", "values": {"conductivity_W_per_m_K": null}, "structure": {"cell": {"a": 5.2, "b": 5.205, "c": 10.534}, "sites": [["Ag", "2a", 0, 0, 0], ["Cu", "4j", 0, 0.5, 0.2707], ["F", "8k", 0.1743, 0.3301, 0.8447], ["F", "8k", 0.1858, 0.3451, 0.6111]], "relaxed_in": "r²SCAN", "starting_structure": "a calculated one from the Alexandria database"}, "ground_state": {"method": "r²SCAN", "program": "our DFT code", "energy_above_hull_meV_per_atom": 132, "magnetic_order": "ferromagnetic", "kind_of_order_is_decided_in_this_method": false}, "notes_on_the_results": {"notes": ["No conductivity was calculated, since the Boltzmann equation needs every phonon to be real.", "There are imaginary modes at 5 of the 5 wavevectors that were calculated. The lowest calculated mode is 98i cm⁻¹ at Γ. It has 59% of its kinetic energy on Ag, 30% on F and 10% on Cu, and moves the atoms mostly along b. Ag moves furthest. So the crystal would distort at 0 K, unless zero-point motion prevents it. Heat can make such a structure stable, which harmonic phonons can't show.", "The remaining notes are on the crystal's structure and ground state.", "The crystal's relaxation began in space group I422 with 11 atoms in the primitive cell, and didn't keep that symmetry.", "Another structure of this formula, one built by analogy with a form of AgAu₂F₈, in space group P2_1/c, lies 25 meV per atom below the crystal.", "The magnetic order is undecided, since the lowest states are too close to rank with confidence.", "The gap depends on the order: in r²SCAN and on the same k-points, another state, with opposed spins and no net moment, has a gap that is 0.11 eV wider.", "Without a U, the gap in r²SCAN of a compound with moments on an open d shell can be several times too narrow."]}, "run_times": {"this_property": ["Our DFT code, r²SCAN single point, 79 runs (spin-polarised): from 18 s (11 atoms, 384 k-points) to 4.4 min (22 atoms, 192 k-points) on 16 vCPUs (Intel Xeon), summing to 1.8 h.", "Our DFT code, PBEsol+U single point, 5 runs (spin-polarised): from 18 s to 54 s (both of those: 22 atoms, 36 k-points) on 4 vCPUs, summing to 2.4 min.", "Our DFT code, PBEsol+U single point (22 atoms, 128 k-points, spin-polarised): 25 s on 16 vCPUs (Intel Xeon).", "Our DFT code, PBEsol+U search for the lowest filling of the orbitals, 2 runs (22 atoms, 8 k-points, spin-polarised, light settings): 23 to 24 s each on 4 vCPUs (Intel Xeon).", "Our DFT code, PBEsol+U relaxation, 2 runs (22 atoms, spin-polarised): 30 s (64 k-points, 10 steps) and 51 s (144 k-points, 2 steps) on 16 vCPUs (Intel Xeon).", "Our DFT code, PBEsol+U single point with band energies (11 atoms, 245 k-points, bands at 134 k-points, spin-polarised): 15 s on 16 vCPUs (Intel Xeon).", "Our DFT code, PBEsol+U single point with band energies (11 atoms, 245 k-points, bands at 4 k-points, spin-polarised): 24 s on 4 vCPUs (Intel Xeon).", "Our DFT code, PBEsol+U DFPT permittivity and Born charges with their ground state (11 atoms, 245 k-points, further k-points of its own for the field's response, spin-polarised): 3.3 min on 16 vCPUs (Intel Xeon).", "phonopy, phonon spectrum and thermal properties from given force constants (11 atoms): 13 s on 4 vCPUs (Intel Xeon).", "phonopy, phonon density of states from given force constants (11 atoms): 7 s on 4 vCPUs (Intel Xeon).", "Together these used 30 vCPU-hours."]}}